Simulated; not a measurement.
{"fragment": "CH3NC(CH3)N", "formula": "C3H6N2", "face": "CsCl-type RuSi(110)", "about": "Part of a network of reactions for the thermal atomic layer deposition of RuSi on itself. The slab was cut from the crystal at rev-vdW-DF2's lattice (a = 2.931 Å), and is 6.3 Å thick, with its lowest 50% of atoms held and Ru and Si outermost. In rev-vdW-DF2 it had the lowest surface energy of 8 endings of 5 low-index faces that aren't polar, each in its smallest cell, at chemical potentials midway between those of the film's equilibria with its two neighbouring solids. In rev-vdW-DF2's tests of this slab with Cl, CO and an adatom, a finer k-mesh than the energies' moved an energy of adsorption by up to 0.03 eV (1.5%), a wider cell (where the site was the same) by 0.02 eV (1.1%), and more held layers by 0.04 eV (2.2%), where the percentages are of those energies' mean size. The film is taken to be this form of the crystal, though it may grow in another, or be amorphous.", "method": "Plane-wave PAW DFT. rev-vdW-DF2 made the structures and vibrations, from starts that learned potentials proposed, and r²SCAN+rVV10, optB88-vdW and RPBE are single points on those structures. optB88-vdW is close kin to rev-vdW-DF2, so their agreement shows little, and RPBE has no dispersion, so it binds large fragments too weakly. A star marks what is adsorbed. Each fragment is alone in its cell on a clean face, where a film that grows is crowded and rough. Energies are electronic, with no zero-point energy unless they say so. The slab is Ru32Si32, with its lowest 32 atoms held, in a cell of 0.97 nm² by 25 Å, with a dipole correction. Its k-mesh is 2×2 shifted for structures and 3×3 for energies, which are extrapolated from a Gaussian smearing of 0.2 eV. Each energy had a search for lower electronic states. rev-vdW-DF2's also tested for a magnet, and the other methods have spin only where it found one. Free molecules and solids were relaxed in rev-vdW-DF2 too, in cells and meshes of their own, and each method has one cutoff for them and the slab. Atoms count as bonded within 1.22 times the sum of their covalent radii plus 0.1 Å, and hollows of different stacking aren't told apart. Wavenumbers are with the slab held still, so by the reduced mass the stretch of a bond to one of its atoms is too low, by up to about half where that atom is much the lighter.", "search": "The learned potential PET-MAD relaxed 112 starts, which were made by docking it at random sites. It then tried 96 changes to the lowest. Another learned potential relaxed 144 more starts. DFT relaxed 5 of the proposed structures.", "known_errors": ["Against 9 binding energies of H, O and small molecules on Ru, Rh and Ir, derived from measurements, the mean absolute error was 0.33 eV (29% of the mean size) in rev-vdW-DF2, 0.49 (43%) in r²SCAN+rVV10, 0.33 (29%) in optB88-vdW and 0.29 (25%) in RPBE. In rev-vdW-DF2, all of them were too strong. RPBE's error is mostly that of NH₃ and two alkanes, which it binds too weakly or not at all. In rev-vdW-DF2, 7 differences between them of over 0.2 eV (0.61 on average) were 25% off, and 100% had the right sign. So rev-vdW-DF2 missed our pass mark (0.2 eV and 25%, with differences under 50% off and 85% right in sign). Trends between faces are barely tested. No measured case had a halogen, a precursor or a large ligand, or was on Mo or a compound.", "A random 75 early fragments were searched again, about three times as hard and from another seed. In rev-vdW-DF2 that found a state over 0.1 eV lower (3% of a mean formation energy) in 6 of them, by at most 0.8 eV. The larger ones among them had had about 50 to 65 starts on PET-MAD, where later ones have 112."], "first_starts_that_became_something_else_on_PET-MAD": {"cyclo[C(CH3)N(CH3)N]*": 4}, "formation_energy_eV": {"reaction": "3 CH4(g) + 2 NH3(g) → CH3NC(CH3)N* + 6 H2(g)", "rev-vdW-DF2": 3.03, "r²SCAN+rVV10": 3.48, "optB88-vdW": 2.96, "RPBE": 4.85, "range": "1.89 eV, 53% of their mean size (0.52 eV without RPBE)", "signs": "agree"}, "in_rev-vdW-DF2": {"bonded": "N to 1 Ru; N to 2 Ru and 1 Si", "bonds_to_the_slab_Å": {"N5–Ru(s)": [2.15], "N11–Si(s)": [1.76], "N11–Ru(s)": [2.11, 2.17]}, "own_bonds_Å": {"C1–N5": 1.44, "N5–C6": 1.29, "C6–C7": 1.49, "C6–N11": 1.4}, "bader_charge_e": -1.03, "bader_charges_e": {"C1": 0.36, "N5": -1.15, "C6": 1.03, "C7": 0.02, "N11": -1.48}, "work_function_eV": {"clean": 5.14, "with_it": 3.84}, "d_band_centre_of_the_bonded_atoms_when_clean_eV": -1.33, "largest_move_of_a_slab_atom_Å": 0.33, "wavenumbers_cm-1": "47 66 95 115 142 230 249 259 350 434 502 598 648 835 979 1007 1090 1105 1136 1266 1351 1385 1412 1416 1423 1440 1636 2925 2945 2978 3000 3008 3054", "poses_and_their_eV_above_it_on_the_structures_mesh": [["N to 1 Ru; N to 2 Ru and 1 Si", 0.0], ["N to 1 Ru; N to 2 Ru and 1 Si", 0.04], ["N to 1 Si; C to 1 Ru; N to 2 Ru and 1 Si", 0.13], ["N to 1 Si; C to 1 Ru; N to 2 Ru and 1 Si", 0.17], ["N to 1 Ru; N to 1 Ru and 1 Si", 0.22]], "structure_Å": "C1 0.00 0.00 3.21; H2 -0.89 0.65 3.13; H3 0.44 0.11 4.21; H4 -0.34 -1.04 3.07; N5 0.93 0.34 2.16; C6 2.14 0.77 2.29; C7 2.96 1.02 3.50; H8 3.80 0.31 3.52; H9 2.39 0.92 4.43; H10 3.39 2.03 3.44; N11 2.67 1.00 1.02; Ru(s) 0.87 0.34 0.02; Si(s) 3.77 0.11 -0.03; Ru(s) 2.51 2.77 -0.12"}, "run_times": ["a search for a fragment's poses with the learned potential PET-MAD (75 atoms): 745 s on 16 vCPUs (Intel Xeon).", "relaxations with a learned potential, and not DFT (75 atoms): 37 s on one shared H100.", "rev-vdW-DF2 relaxation of a slab, 6 runs (64 to 75 atoms): 22 to 358 s each on 16 vCPUs (AMD EPYC, Intel Xeon).", "rev-vdW-DF2 single point on a slab, with a search for lower electronic states, 3 runs (64 to 75 atoms): 13 to 769 s each on 16 vCPUs (AMD EPYC, Intel Xeon).", "r²SCAN+rVV10 single point on a slab, with a search for lower electronic states, 2 runs (64 to 75 atoms): 79 to 153 s each on 16 vCPUs (AMD EPYC, Intel Xeon).", "optB88-vdW single point on a slab, with a search for lower electronic states, 2 runs (64 to 75 atoms): 22 to 47 s each on 16 vCPUs (AMD EPYC).", "RPBE single point on a slab, with a search for lower electronic states, 2 runs (64 to 75 atoms): 19 to 42 s each on 16 vCPUs (AMD EPYC).", "rev-vdW-DF2 force constants of an adsorbate by finite differences in the DFT code, 2 runs (75 atoms): 357 to 724 s each on 16 vCPUs (AMD EPYC)."]}